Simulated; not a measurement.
{"material": "Cu(111) on ZnF₂(100) (rutile structure)", "family": "metal films on oxides and halides", "design": {"metal": "Cu(111)", "substrate": "ZnF2(100)"}, "interface": "Cu(111) on ZnF₂(100) (rutile structure)", "metal_structure": "fcc", "model": "A clean film on a clean face, at 0 K. It is strained to a common cell with at least six of its atoms to a layer, and never to a smaller one or a multiple of that, even where the two lattices match, so it usually meets the face at many different sites. The work of adhesion is the work to part them, or twice the metal's surface energy if that is less. The contact angle follows from it by the Young–Dupré equation.", "method": "r²SCAN+rVV10 with PAW at 450 eV, in the DFT code. The learned potential PET-MAD searched for the face's reconstruction and the film's placing, and DFT relaxed the lowest that it found, with the ceramic's lower half held and the film's outer layers rigid. There is no dipole correction. Each material's crystal and surface energy, and an insulator's band edges, were calculated once beforehand, and aren't among this design's timed runs.", "check_against_measurements": {"summary": "The work of adhesion was compared with published wetting, mostly read at second hand (Harding 1970, Ogino 1973, Li 1992, Gladkikh 2015, and others). Nearly all is of liquid drops, whose works were divided by 0.78, the median ratio of the liquids' measured tensions to the calculated surface energies. On 46 pairs, changes were 0.73 J/m² off, against 0.84 for predicting none, but changes of substrate alone were no better than predicting none, and Fe, Co and Ni on silica came out about 1 J/m² too low. So the least change is supported only for a change of metal. A single contact angle, fitted to all pairs, does better, at 0.60. Pairs that reacted in the laboratory were left out, though some are allowed here, such as Ti on MgO. The angle was not scored, and the height and the barrier are unchecked. Three pairs that were found later, on Y₂O₃ and BaTiO₃, were missed by 0.4 to 0.6 J/m², and leave those figures nearly as they are. Only 16 of the listed crystals were compared, so the rest are unchecked, as are films of Sb, Bi and compounds.", "properties": {"work of adhesion": {"bar": "missed, with an error in a change of 0.73 J/m² where at most 0.45 was allowed, and 73% of signs right where 80% were needed", "least_change_taken_as_resolved": "0.8 J/m²"}}, "failed": {"a work of adhesion's change between two substrates": "an error in a change of 0.68 J/m², against a bar of 0.45 and 0.60 for predicting no change"}}, "work_of_adhesion_J_per_m2": 0.54, "work_to_part_J_per_m2": 0.54, "work_to_part_before_sides_relax_J_per_m2": 0.97, "work_to_part_by_PET_MAD_J_per_m2": 0.39, "given_back_as_sides_relax_J_per_m2": {"film": 0.02, "ceramic": 0.41}, "contact_angle_degrees": 135, "metal_surface_energy_J_per_m2": 1.85, "ceramic_surface_energy_mean_of_both_faces_J_per_m2": 0.8, "first_layer_above_highest_ceramic_atom_angstrom": 2.01, "first_layer_to_nearest_ceramic_atom": {"Cu–F": {"least_angstrom": 2.08, "mean_angstrom": 2.58, "film_atoms": 16, "film_atoms_near_the_least": 6, "near_means_within_angstrom": 0.35}, "Cu–Zn": {"least_angstrom": 2.62, "mean_angstrom": 3.1, "film_atoms": 16, "film_atoms_near_the_least": 4, "near_means_within_angstrom": 0.35}}, "in_the_top_angstrom_of_a_cell_of_the_bare_face": "1 F and 1 Zn", "area_angstrom2": 87.6, "film_principal_strains": [0.0329, -0.0344], "angle_as_laid_between_film_shortest_in_plane_bond_and_face_shortest_repeat_degrees": 13.0, "k_mesh": [3, 3, 1], "electron_barrier_with_HSE06_edges_eV": 1.58, "ceramic_HSE06_gap_on_its_mesh_eV": 6.19, "barrier_range_over_the_middle_atoms_eV": 0.28, "barrier_definition": "The bulk's HSE06 conduction edge, lined up on the electrostatic potential at the slab's middle atoms, less the slab's r²SCAN+rVV10 Fermi level. The range is the span of those atoms' line-ups. That span is between single sites of a thin, relaxed slab, and isn't the mean's error. In 173 test designs the innermost atoms alone moved the mean by at most about 0.25 eV.", "bulk_HSE06_and_r2SCAN_edges_seconds_on_16_CPUs": 20, "crystals": ["ZnF₂ is indexed in P42/mnm, with a = 4.683 Å, c = 3.118 Å, as DFT relaxed it. It started from the Crystallography Open Database's entry 2103615, which PET-MAD relaxed first."], "structure_relaxed_by_PET_MAD": {"cell_angstrom": [[0.0, -9.355, 0.0], [9.366, -3.118, 0.0], [0.0, 0.0, 28.438]], "elements": ["F", "F", "F", "F", "F", "F", "Zn", "Zn", "Zn", "Zn", "Zn", "Zn", "F", "F", "F", "F", "F", "F", "F", "F", "F", "F", "F", "F", "Zn", "Zn", "Zn", "Zn", "Zn", "Zn", "F", "F", "F", "F", "F", "F", "F", "F", "F", "F", "F", "F", "Zn", "Zn", "Zn", "Zn", "Zn", "Zn", "F", "F", "F", "F", "F", "F", "F", "F", "F", "F", "F", "F", "Zn", "Zn", "Zn", "Zn", "Zn", "Zn", "F", "F", "F", "F", "F", "F", "Cu", "Cu", "Cu", "Cu", "Cu", "Cu", "Cu", "Cu", "Cu", "Cu", "Cu", "Cu", "Cu", "Cu", "Cu", "Cu", "Cu", "Cu", "Cu", "Cu", "Cu", "Cu", "Cu", "Cu", "Cu", "Cu", "Cu", "Cu", "Cu", "Cu", "Cu", "Cu", "Cu", "Cu", "Cu", "Cu", "Cu", "Cu", "Cu", "Cu", "Cu", "Cu", "Cu", "Cu", "Cu", "Cu", "Cu", "Cu", "Cu", "Cu", "Cu", "Cu", "Cu", "Cu", "Cu", "Cu", "Cu", "Cu", "Cu", "Cu", "Cu", "Cu", "Cu", "Cu"], "positions_angstrom": [[1.719, -9.359, 5.5], [1.719, -6.24, 5.5], [6.402, -9.359, 5.5], [1.719, -3.122, 5.5], [6.402, -6.24, 5.5], [6.402, -3.122, 5.5], [2.293, -7.799, 6.48], [2.293, -4.681, 6.48], [6.976, -7.799, 6.48], [2.293, -1.563, 6.48], [6.976, -4.681, 6.48], [6.976, -10.918, 6.48], [3.378, -9.356, 7.346], [3.378, -6.238, 7.346], [8.061, -9.356, 7.346], [3.378, -3.12, 7.346], [8.061, -6.238, 7.346], [8.061, -3.12, 7.346], [0.972, -7.797, 7.964], [0.972, -4.678, 7.964], [5.655, -7.797, 7.964], [0.972, -1.56, 7.964], [5.655, -4.678, 7.964], [5.655, -10.915, 7.964], [4.681, -9.356, 8.852], [4.681, -6.237, 8.852], [9.364, -9.356, 8.852], [4.681, -3.119, 8.852], [9.364, -6.237, 8.852], [9.364, -3.119, 8.852], [3.76, -7.796, 9.776], [3.76, -4.678, 9.776], [8.442, -7.796, 9.776], [3.76, -1.559, 9.776], [8.442, -4.678, 9.776], [8.442, -10.914, 9.776], [1.35, -9.352, 10.396], [1.359, -6.241, 10.385], [6.04, -9.351, 10.421], [1.355, -3.12, 10.396], [6.04, -6.241, 10.412], [6.04, -3.112, 10.408], [2.356, -7.788, 11.179], [2.368, -4.678, 11.175], [7.039, -7.798, 11.208], [2.363, -1.554, 11.167], [7.032, -4.679, 11.197], [7.044, -10.914, 11.207], [3.344, -9.343, 12.082], [3.354, -6.233, 12.091], [8.015, -9.357, 12.157], [3.342, -3.104, 12.102], [8.026, -6.248, 12.125], [8.026, -3.132, 12.121], [1.104, -7.816, 12.813], [1.112, -4.728, 12.769], [5.774, -7.758, 12.874], [1.123, -1.575, 12.791], [5.782, -4.652, 12.841], [5.769, -10.886, 12.841], [4.656, -9.288, 13.538], [4.657, -6.177, 13.566], [9.396, -9.42, 13.564], [4.674, -3.058, 13.55], [9.442, -6.294, 13.484], [9.404, -3.179, 13.525], [3.806, -7.73, 14.501], [3.88, -4.596, 14.51], [8.803, -7.835, 14.598], [3.885, -1.457, 14.529], [8.739, -4.781, 14.562], [8.658, -11.03, 14.554], [2.571, -5.197, 16.789], [1.965, -2.678, 16.829], [1.416, -9.482, 16.814], [0.853, -6.954, 16.819], [4.938, -5.974, 16.821], [4.333, -3.467, 16.809], [3.75, -10.307, 16.714], [3.188, -7.735, 16.677], [7.226, -6.756, 16.829], [6.66, -4.209, 16.81], [6.091, -11.068, 16.815], [5.523, -8.538, 16.813], [0.224, -4.441, 16.742], [9.008, -4.985, 16.715], [8.442, -11.788, 16.756], [7.829, -9.3, 16.854], [2.311, -6.623, 18.805], [1.7, -4.079, 18.827], [1.112, -1.528, 18.835], [0.533, -8.357, 18.842], [4.632, -7.384, 18.828], [4.038, -4.85, 18.848], [3.456, -2.304, 18.822], [2.896, -9.133, 18.78], [6.979, -8.158, 18.859], [6.394, -5.621, 18.851], [5.794, -3.098, 18.846], [5.212, -9.92, 18.83], [9.32, -8.935, 18.836], [8.741, -6.391, 18.794], [8.153, -3.866, 18.796], [7.562, -10.708, 18.846], [2.015, -7.998, 20.882], [1.429, -5.465, 20.882], [0.844, -2.931, 20.882], [0.259, -0.397, 20.882], [4.356, -8.778, 20.882], [3.771, -6.244, 20.882], [3.185, -3.71, 20.882], [2.6, -1.177, 20.882], [6.698, -9.558, 20.882], [6.112, -7.024, 20.882], [5.527, -4.49, 20.882], [4.942, -1.956, 20.882], [9.039, -10.337, 20.882], [8.454, -7.803, 20.882], [7.868, -5.27, 20.882], [7.283, -2.736, 20.882], [2.795, -5.14, 22.938], [2.21, -2.606, 22.938], [1.624, -9.428, 22.938], [1.039, -6.894, 22.938], [5.137, -5.919, 22.938], [4.551, -3.386, 22.938], [3.966, -10.207, 22.938], [3.38, -7.674, 22.938], [7.478, -6.699, 22.938], [6.893, -4.165, 22.938], [6.307, -10.987, 22.938], [5.722, -8.453, 22.938], [0.454, -4.36, 22.938], [9.234, -4.945, 22.938], [8.649, -11.766, 22.938], [8.063, -9.233, 22.938]]}, "structure_relaxed_by_DFT": {"cell_angstrom": [[0.0, -9.355, 0.0], [9.366, -3.118, 0.0], [0.0, 0.0, 28.438]], "elements": ["F", "F", "F", "F", "F", "F", "Zn", "Zn", "Zn", "Zn", "Zn", "Zn", "F", "F", "F", "F", "F", "F", "F", "F", "F", "F", "F", "F", "Zn", "Zn", "Zn", "Zn", "Zn", "Zn", "F", "F", "F", "F", "F", "F", "F", "F", "F", "F", "F", "F", "Zn", "Zn", "Zn", "Zn", "Zn", "Zn", "F", "F", "F", "F", "F", "F", "F", "F", "F", "F", "F", "F", "Zn", "Zn", "Zn", "Zn", "Zn", "Zn", "F", "F", "F", "F", "F", "F", "Cu", "Cu", "Cu", "Cu", "Cu", "Cu", "Cu", "Cu", "Cu", "Cu", "Cu", "Cu", "Cu", "Cu", "Cu", "Cu", "Cu", "Cu", "Cu", "Cu", "Cu", "Cu", "Cu", "Cu", "Cu", "Cu", "Cu", "Cu", "Cu", "Cu", "Cu", "Cu", "Cu", "Cu", "Cu", "Cu", "Cu", "Cu", "Cu", "Cu", "Cu", "Cu", "Cu", "Cu", "Cu", "Cu", "Cu", "Cu", "Cu", "Cu", "Cu", "Cu", "Cu", "Cu", "Cu", "Cu", "Cu", "Cu", "Cu", "Cu", "Cu", "Cu", "Cu", "Cu"], "positions_angstrom": [[1.719, -9.359, 5.5], [1.719, -6.24, 5.5], [6.402, -9.359, 5.5], [1.719, -3.122, 5.5], [6.402, -6.24, 5.5], [6.402, -3.122, 5.5], [2.293, -7.799, 6.48], [2.293, -4.681, 6.48], [6.976, -7.799, 6.48], [2.293, -1.563, 6.48], [6.976, -4.681, 6.48], [6.976, -10.918, 6.48], [3.378, -9.356, 7.346], [3.378, -6.238, 7.346], [8.061, -9.356, 7.346], [3.378, -3.12, 7.346], [8.061, -6.238, 7.346], [8.061, -3.12, 7.346], [0.972, -7.797, 7.964], [0.972, -4.678, 7.964], [5.655, -7.797, 7.964], [0.972, -1.56, 7.964], [5.655, -4.678, 7.964], [5.655, -10.915, 7.964], [4.681, -9.356, 8.852], [4.681, -6.237, 8.852], [9.364, -9.356, 8.852], [4.681, -3.119, 8.852], [9.364, -6.237, 8.852], [9.364, -3.119, 8.852], [3.76, -7.796, 9.776], [3.76, -4.678, 9.776], [8.442, -7.796, 9.776], [3.76, -1.559, 9.776], [8.442, -4.678, 9.776], [8.442, -10.914, 9.776], [1.366, -9.362, 10.352], [1.385, -6.223, 10.329], [6.079, -9.362, 10.351], [1.384, -3.13, 10.359], [6.056, -6.26, 10.334], [6.056, -3.097, 10.33], [2.328, -7.782, 11.215], [2.371, -4.68, 11.258], [7.062, -7.818, 11.237], [2.386, -1.572, 11.213], [6.972, -4.679, 11.188], [7.051, -10.908, 11.254], [3.377, -9.339, 11.962], [3.393, -6.249, 11.988], [8.06, -9.367, 12.113], [3.381, -3.121, 12.067], [8.045, -6.214, 11.963], [8.048, -3.153, 11.965], [1.021, -7.773, 12.796], [1.014, -4.727, 12.801], [5.731, -7.783, 12.777], [1.079, -1.574, 12.767], [5.708, -4.66, 12.798], [5.71, -10.925, 12.796], [4.671, -9.341, 13.497], [4.662, -6.226, 13.566], [9.303, -9.366, 13.779], [4.642, -3.117, 13.706], [9.362, -6.257, 13.448], [9.372, -3.134, 13.446], [3.55, -7.811, 14.167], [3.442, -4.743, 14.178], [8.185, -7.669, 14.217], [3.511, -1.46, 14.189], [8.349, -4.696, 14.22], [8.208, -11.074, 14.21], [2.605, -5.164, 16.159], [1.981, -2.652, 16.25], [1.399, -9.449, 16.252], [0.842, -6.892, 16.2], [4.973, -5.979, 16.27], [4.381, -3.428, 16.292], [3.753, -10.268, 16.235], [3.178, -7.713, 16.206], [7.254, -6.758, 16.21], [6.656, -4.194, 16.188], [6.085, -11.036, 16.196], [5.529, -8.526, 16.239], [0.275, -4.425, 16.215], [9.038, -4.984, 16.232], [8.451, -11.773, 16.242], [7.854, -9.275, 16.284], [2.295, -6.583, 18.234], [1.709, -4.068, 18.256], [1.104, -1.515, 18.271], [0.522, -8.322, 18.269], [4.619, -7.367, 18.275], [4.034, -4.841, 18.279], [3.443, -2.299, 18.283], [2.869, -9.116, 18.252], [6.965, -8.137, 18.282], [6.402, -5.608, 18.264], [5.804, -3.078, 18.279], [5.202, -9.903, 18.262], [9.306, -8.924, 18.28], [8.726, -6.394, 18.246], [8.133, -3.843, 18.244], [7.538, -10.68, 18.278], [1.969, -7.986, 20.314], [1.384, -5.453, 20.314], [0.798, -2.919, 20.314], [0.213, -0.385, 20.314], [4.311, -8.766, 20.314], [3.725, -6.232, 20.314], [3.14, -3.699, 20.314], [2.554, -1.165, 20.314], [6.652, -9.546, 20.314], [6.067, -7.012, 20.314], [5.481, -4.478, 20.314], [4.896, -1.944, 20.314], [8.994, -10.325, 20.314], [8.408, -7.792, 20.314], [7.823, -5.258, 20.314], [7.237, -2.724, 20.314], [2.75, -5.128, 22.37], [2.164, -2.594, 22.37], [1.579, -9.416, 22.37], [0.994, -6.882, 22.37], [5.091, -5.908, 22.37], [4.506, -3.374, 22.37], [3.92, -10.195, 22.37], [3.335, -7.662, 22.37], [7.433, -6.687, 22.37], [6.847, -4.153, 22.37], [6.262, -10.975, 22.37], [5.676, -8.441, 22.37], [0.408, -4.348, 22.37], [9.189, -4.933, 22.37], [8.603, -11.754, 22.37], [8.018, -9.221, 22.37]]}, "run_times": ["search of a film's placings with PET-MAD (136 atoms): 92 s on 16 vCPUs (AMD EPYC).", "r²SCAN+rVV10 relaxation of a slab, 5 runs (64 to 136 atoms): 56 to 1,237 s each on 16 vCPUs (AMD EPYC).", "r²SCAN+rVV10 levels of a slab (136 atoms): 137 s on 16 vCPUs (AMD EPYC)."]}